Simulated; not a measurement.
{"formula": "C18H48Ge5", "space_group": "R3", "property": "electric field gradients and quadrupole couplings", "method": {"name": "r²SCAN+rVV10", "program": "dft", "known_error": "In our tests on 74 crystals, 83 quadrupole couplings of various elements lay typically 10% from the measured ones, and within 25% four times in five, though small ones can be far off."}, "notes": ["The gradients are for atoms at rest. Vzz is the tensor's principal value of largest size. A coupling is the size of eQVzz/h, for the isotope's tabulated quadrupole moment Q (Stone, IAEA, INDC(NDS)-0833, 2021). A site's number counts its element's sites in the structure's order.", "Our tests had no ²H. Where water or a CH₃, NH₃ or NH₄ group turns, a measured coupling is an average, and can be far smaller.", "The remaining notes are on the crystal's structure and ground state.", "In a crystal of molecules, the gap in r²SCAN+rVV10 was typically 35 to 45% narrower than by G₀W₀ in our tests."], "caution": "Some of these results are doubtful; see the notes after them.", "structure": {"cell": {"a": 14.4, "c": 10.779}, "sites": [["Ge", "3a", 0, 0, 0], ["Ge", "3a", 0, 0, 0.2257], ["Ge", "9b", 0.0607, 0.1761, 0.3145], ["C", "9b", 0.0223, 0.8811, 0.9441], ["C", "9b", 0.0302, 0.1635, 0.493], ["C", "9b", 0.0524, 0.7839, 0.2942], ["C", "9b", 0.0539, 0.8875, 0.8079], ["C", "9b", 0.0803, 0.4062, 0.9111], ["C", "9b", 0.1849, 0.7443, 0.6396], ["H", "9b", 0.0118, 0.2713, 0.1465], ["H", "9b", 0.005, 0.3606, 0.9617], ["H", "9b", 0.04, 0.1696, 0.7865], ["H", "9b", 0.0443, 0.7617, 0.1963], ["H", "9b", 0.0558, 0.1123, 0.5379], ["H", "9b", 0.0634, 0.819, 0.7832], ["H", "9b", 0.0734, 0.243, 0.535], ["H", "9b", 0.0886, 0.8882, 1.0014], ["H", "9b", 0.1041, 0.7583, 0.339], ["H", "9b", 0.1011, 0.6935, 1.0038], ["H", "9b", 0.1142, 0.1068, 0.7465], ["H", "9b", 0.1065, 0.733, 0.613], ["H", "9b", 0.1269, 0.3658, 0.9212], ["H", "9b", 0.1859, 0.0555, 0.5095], ["H", "9b", 0.1967, 0.7644, 0.7382], ["H", "9b", 0.1859, 0.4317, 0.5888]], "relaxed_in": "r²SCAN+rVV10", "starting_structure": "a measured one from the Crystallography Open Database"}, "values": {"sites": {"Ge1": {"Vzz_1e21_V_per_m2": 6.04, "asymmetry": 0.0, "Vzz_axis": "along c", "isotope": "73Ge", "quadrupole_coupling_size_MHz": 28.6, "highest_NQR_line_MHz": 4.77}, "Ge2": {"Vzz_1e21_V_per_m2": -1.54, "asymmetry": 0.0, "Vzz_axis": "along c (towards a neighbouring Ge)", "isotope": "73Ge", "quadrupole_coupling_size_MHz": 7.3, "highest_NQR_line_MHz": 1.22}, "Ge3": {"Vzz_1e21_V_per_m2": 2.49, "asymmetry": 0.13, "Vzz_axis": "at 65° to its shortest bond (to C)", "isotope": "73Ge", "quadrupole_coupling_size_MHz": 11.8, "highest_NQR_line_MHz": 1.97}, "C1": {"Vzz_1e21_V_per_m2": -0.5, "asymmetry": 0.48}, "C2": {"Vzz_1e21_V_per_m2": -0.22, "asymmetry": 0.87}, "C3": {"Vzz_1e21_V_per_m2": -0.28, "asymmetry": 0.37}, "C4": {"Vzz_1e21_V_per_m2": 0.51, "asymmetry": 0.21}, "C5": {"Vzz_1e21_V_per_m2": -0.25, "asymmetry": 0.04}, "C6": {"Vzz_1e21_V_per_m2": 0.51, "asymmetry": 0.28}, "H1": {"Vzz_1e21_V_per_m2": 2.89, "asymmetry": 0.02, "isotope": "2H", "quadrupole_coupling_size_MHz": 0.2, "highest_NQR_line_MHz": 0.151}, "H2": {"Vzz_1e21_V_per_m2": 2.86, "asymmetry": 0.02, "isotope": "2H", "quadrupole_coupling_size_MHz": 0.198, "highest_NQR_line_MHz": 0.15}, "H3": {"Vzz_1e21_V_per_m2": 2.83, "asymmetry": 0.02, "isotope": "2H", "quadrupole_coupling_size_MHz": 0.196, "highest_NQR_line_MHz": 0.148}, "H4": {"Vzz_1e21_V_per_m2": 2.88, "asymmetry": 0.03, "isotope": "2H", "quadrupole_coupling_size_MHz": 0.199, "highest_NQR_line_MHz": 0.151}, "H5": {"Vzz_1e21_V_per_m2": 2.91, "asymmetry": 0.03, "isotope": "2H", "quadrupole_coupling_size_MHz": 0.201, "highest_NQR_line_MHz": 0.152}, "H6": {"Vzz_1e21_V_per_m2": 2.75, "asymmetry": 0.02, "isotope": "2H", "quadrupole_coupling_size_MHz": 0.19, "highest_NQR_line_MHz": 0.144}, "H7": {"Vzz_1e21_V_per_m2": 2.88, "asymmetry": 0.02, "isotope": "2H", "quadrupole_coupling_size_MHz": 0.199, "highest_NQR_line_MHz": 0.15}, "H8": {"Vzz_1e21_V_per_m2": 2.73, "asymmetry": 0.04, "isotope": "2H", "quadrupole_coupling_size_MHz": 0.189, "highest_NQR_line_MHz": 0.143}, "H9": {"Vzz_1e21_V_per_m2": 2.86, "asymmetry": 0.02, "isotope": "2H", "quadrupole_coupling_size_MHz": 0.197, "highest_NQR_line_MHz": 0.149}, "H10": {"Vzz_1e21_V_per_m2": 2.89, "asymmetry": 0.02, "isotope": "2H", "quadrupole_coupling_size_MHz": 0.2, "highest_NQR_line_MHz": 0.151}, "H11": {"Vzz_1e21_V_per_m2": 2.79, "asymmetry": 0.03, "isotope": "2H", "quadrupole_coupling_size_MHz": 0.193, "highest_NQR_line_MHz": 0.146}, "H12": {"Vzz_1e21_V_per_m2": 2.74, "asymmetry": 0.02, "isotope": "2H", "quadrupole_coupling_size_MHz": 0.189, "highest_NQR_line_MHz": 0.143}, "H13": {"Vzz_1e21_V_per_m2": 2.89, "asymmetry": 0.03, "isotope": "2H", "quadrupole_coupling_size_MHz": 0.2, "highest_NQR_line_MHz": 0.151}, "H14": {"Vzz_1e21_V_per_m2": 2.88, "asymmetry": 0.03, "isotope": "2H", "quadrupole_coupling_size_MHz": 0.199, "highest_NQR_line_MHz": 0.15}, "H15": {"Vzz_1e21_V_per_m2": 2.8, "asymmetry": 0.02, "isotope": "2H", "quadrupole_coupling_size_MHz": 0.194, "highest_NQR_line_MHz": 0.146}, "H16": {"Vzz_1e21_V_per_m2": 2.78, "asymmetry": 0.03, "isotope": "2H", "quadrupole_coupling_size_MHz": 0.192, "highest_NQR_line_MHz": 0.146}}}, "ground_state": {"method": "r²SCAN+rVV10", "program": "dft", "energy_above_hull_meV_per_atom": 69, "magnetic_order": "none"}, "notes_on_the_results": {"notes": ["By Löwdin's projections, Ge1's p orbital along the axis of Vzz holds 0.79 electrons, and the two across it 0.70 each on average; Ge2's p orbital along the axis of Vzz holds 0.99 electrons, and the two across it 0.98 each on average; Ge3's p orbital along the axis of Vzz holds 0.79 electrons, and the two across it 0.69 each on average. These counts move charge from anions to cations, so they compare only between sites with like neighbours, and to about 0.03 electron. In our tests an imbalance of under 0.2 electron followed the gradient poorly.", "Where the asymmetry is near 1, Vzz's sign and axis say little."]}, "run_times": {"this_property": ["r²SCAN+rVV10 single point with electric field gradients (71 atoms, 4×4×4 k-mesh): 28 s on 16 vCPUs (Intel Xeon).", "r²SCAN+rVV10 single point (71 atoms, 4×4×4 k-mesh): 16 s on 16 vCPUs (AMD EPYC).", "Together these used 12 vCPU-minutes."]}}